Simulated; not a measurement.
{"formula": "Mg(BF4)2", "space_group": "C2/m", "property": "lattice thermal conductivity", "of": {"temperature_K": 600}, "method": {"name": "the phonons' Boltzmann equation with three-phonon, four-phonon and isotope scattering, and wave-like tunnelling between branches, on forces from r²SCAN+rVV10", "program": "The DFT code, phono3py 4.13 and FourPhonon 1.3, with our own scripts for the force constants", "known_error": "In our tests near 300 K, some in PBEsol, crystals that were too anharmonic for this method or had imaginary modes came out at 0.3 to 4 times the measured value."}, "notes": ["The crystal is taken as perfectly ordered, and any mixing of its elements on one kind of site, as in a solid solution, would usually lower the conductivity, and greatly if their masses differ widely.", "An element's sites are numbered in the order in which the structure lists them.", "Wavevectors q are in the reciprocal axes of the conventional cell.", "The remaining notes are on the crystal's structure and ground state.", "The gap of a halide in r²SCAN+rVV10 is typically 25 to 35% too narrow, by our tests."], "caution": "Some of these results are doubtful; see the notes after them.", "structure": {"cell": {"a": 9.257, "b": 5.852, "c": 4.64, "beta": 100.54}, "sites": [["Mg", "2a", 0, 0, 0], ["B", "4i", 0.1965, 0, 0.6639], ["F", "4i", 0.1537, 0, 0.3534], ["F", "4i", 0.3435, 0, 0.7425], ["F", "8j", 0.1273, 0.1894, 0.7775]], "relaxed_in": "r²SCAN+rVV10", "starting_structure": "a calculated one from the Alexandria database"}, "values": {"conductivity_W_per_m_K": null}, "ground_state": {"method": "r²SCAN+rVV10", "program": "dft", "energy_above_hull_meV_per_atom": 62, "magnetic_order": "none"}, "notes_on_the_results": {"notes": ["The conductivity isn't settled, since the calculation gives its phonons a mean width of 23.2% of their frequencies, counting none as over 100%, which is too wide for the method, whose limit is 8%. That width may be the method's error, since the crystal has stiff bonds, with phonons up to 1344 cm⁻¹, and where such bonds swing, as in a molecular ion, this method can overstate four-phonon scattering. Without four-phonon scattering, whose calculated rates are unsure once they are so high, the mean width would be 7.9%. The fitted force constants give no imaginary phonon.", "Much of the heat would pass by tunnelling between modes, which this method overestimates in a crystal of weakly bound layers, chains or molecules. The solution itself came to 0.99 W/(m K), as a mean over directions. That and the figures below may be far off, and count as no values. In our tests, crystals that were too anharmonic mostly came out at 0.4 to 0.9 times their measured conductivities, but CuI at 4 times. The force constants were fitted to the forces in 128 randomly displaced supercells, with Born charges found by perturbation theory with r²SCAN.", "By direction, the solution came to 0.98 W/(m K) along a, 0.62 along b and 1.43 along c, and its principal values are 0.62, 0.91 and 1.45. The lowest lies along b. The lowest isn't settled, since much of it is tunnelling between modes, which this method overestimates across weakly bound layers or chains. The middle principal value, 0.91, may be too high, since 75% of it is tunnelling between modes, which this method overestimates across weakly bound chains or molecules.", "The heat capacity is 3.21 MJ/(m³ K). In displacements as large as classical thermal motion's, the cubic forces are 20% of the harmonic ones. The strongest bonds set that figure, which says little of a loosely held atom. Over all the modes, most of which carry little heat, the phonons' widths are on average 23.2% of their frequencies, and would be 7.9% without four-phonon scattering. Four-phonon collisions make 44% of the scattering of those that carry the heat.", "Half of the heat is carried by phonons below 65 cm⁻¹, and nine tenths below 1027, in a spectrum that reaches 1344 and whose widest gap runs from 607 to 765. Half is carried by free paths of over 0.83 nm, in modes that hold 1.9% of the heat capacity. Half is carried by phonons that are faster than 2.7 km/s, and half by those that live longer than 0.33 ps. These medians follow whichever modes still carry the heat, so more scattering can raise them.", "By frequency, in steps of 200 cm⁻¹ from zero, the shares of the heat are 64, 16, 4, 0, 3 and 9%, with 3% above 1200. By branch, counted from the lowest at each wavevector, the first 6 carry 10, 20, 24, 3, 1 and 1%, and the other 27 together 40%.", "These are the 8 modes with the largest shares of the heat on this mesh of 990 wavevectors, each with its number of equivalent wavevectors, its frequency, speed and lifetime, and their joint share: branch 3 at q = (0, 0, 1/11), ×2, 40 cm⁻¹, 5.8 km/s, 2.9 ps, 3.3%; branch 3 at q = (0, 1/9, 1/11), ×4, 44 cm⁻¹, 5.3 km/s, 1.8 ps, 3.0%; branch 3 at q = (1/5, 1/9, −1/11), ×4, 47 cm⁻¹, 4.7 km/s, 1.9 ps, 2.4%; branch 3 at q = (1/5, 0, −1/11), ×2, 43 cm⁻¹, 5.0 km/s, 2.7 ps, 2.3%; branch 3 at q = (1/5, 0, 0), ×2, 23 cm⁻¹, 3.6 km/s, 4.4 ps, 2.2%; branch 2 at q = (1/5, 1/9, 0), ×4, 24 cm⁻¹, 3.6 km/s, 2.2 ps, 1.8%; branch 3 at q = (1/5, 1/9, 0), ×4, 29 cm⁻¹, 3.4 km/s, 2.4 ps, 1.7%; branch 2 at q = (1/5, 0, 0), ×2, 20 cm⁻¹, 3.9 km/s, 2.9 ps, 1.7%. The modes nearest Γ also stand for the longer waves that the mesh misses, so their shares, and those of the lowest frequencies, depend on the mesh. The four-phonon rates are sampled at random, so the lifetime and share of a mode that is scattered mostly that way can be far off.", "It would be 39% higher without four-phonon scattering, 1% higher with one isotope of each element, and the same by relaxation times, which treat every collision as resisting the flow. Tunnelling between modes gives 64% of it, or 0.64 W/(m K), which is left out of the shares of the heat above. Our own correction for the longest sound waves, which phono3py's mesh samples poorly, gives 4% of the conductivity. In grains of 100 nm, whose walls scatter every phonon, it is 0.98 W/(m K), or 99% as much. That includes 0.64 W/(m K) of tunnelling, which was calculated again with the walls' scattering added to the modes' widths. Of the heat in those grains, tunnelling aside, half is carried below 69 cm⁻¹ and nine tenths below 1029, and the lowest three branches carry 52%. Tunnelling isn't calculated again for the mean values without four-phonon scattering and with one isotope of each element, but is held at 0.64 W/(m K).", "By the fitted force constants, the lowest optical mode at Γ is 75 cm⁻¹, with 60% of its kinetic energy on F (33% on F2 and 27% on F3) and 38% on Mg; and the lowest mode of the waves that double the cell, at q = (0, 0, 1/2), is 19 cm⁻¹, with 55% of its kinetic energy on F (33% on F3 and 14% on F1) and 44% on Mg. Under 40 cm⁻¹ the fit can be off by tens of cm⁻¹, and can hide a weak instability. A mode can be low because its atoms are heavy, so these shares needn't show which atom is held most loosely.", "At 600 K its phonons are strongly damped. Heat then also shifts their frequencies, which is left out, and can change the value by a third or more. The widths and the four-phonon share may be too high, and the conductivity too low, since the crystal has stiff bonds, with phonons up to 1344 cm⁻¹, and where such bonds swing, as in a molecular ion, this method can overstate four-phonon scattering.", "In its harmonic spectrum, by frozen waves, a mode at Γ or on the zone's boundary is too soft, beside the calculation's noise, to be sure of its frequency or that it's real.", "The remaining notes are on the crystal's structure and ground state.", "The crystal lies 62 meV per atom above another structure of this formula, one built by analogy with a form of BaB₂F₈, in space group P-3m1."]}, "run_times": {"this_property": ["Drawing of randomly displaced supercells: 1 s on 4 vCPUs (AMD EPYC).", "r²SCAN+rVV10 single point, 48 runs: from 7 s (33 atoms, 9 k-points) to 14 s (44 atoms, 2×2×2 k-mesh) on 4 vCPUs (AMD EPYC), summing to 8.2 min.", "r²SCAN+rVV10 single point, 84 runs: from 4 s (55 atoms, 2×2×2 k-mesh) to 17 s (44 atoms, 9 k-points) on 16 vCPUs (AMD EPYC), summing to 11 min.", "r²SCAN DFPT permittivity and Born charges with their ground state (11 atoms, 72 k-points, further k-points of its own for the field's response): 8 s on 16 vCPUs (AMD EPYC).", "phono3py and FourPhonon, phonon Boltzmann transport with three-phonon scattering and randomly sampled four-phonon processes, after a fit of force constants to given forces (11 atoms, 990 three-phonon q-points): 7.3 min on 16 vCPUs (AMD EPYC).", "Together these used 5.5 vCPU-hours."]}}